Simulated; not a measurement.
{"material": "amorphous Si₄O₅N₂", "defect": "Zr in place of Si", "method": "These results are calculated by density functional theory, in the hybrid HSE06 unless a key names another functional. The film is modelled by 6 periodic cells, with no surface, which were chosen from 32 for a low energy, a wide gap and few dangling bonds. First learned NEP potentials quenched them from the melt at about 4 K/ps and a chosen density, with springs against gas molecules, and the learned PET-MAD-S 1.6 annealed those. r²SCAN then aged each by keeping whichever of over 100 local disturbances lowered it, and r²SCAN+rVV10 relaxed it to zero stress. Plain r²SCAN then relaxed its atoms once more. Each site is a random Si atom of a cell. The film only relaxes about the defect, and isn't melted or annealed with it, so an impurity that was there during growth may be bonded otherwise. Our plane-wave PAW DFT code relaxed each charge at fixed volume and spin, first in r²SCAN (500 eV) from distorted starts and from the neighbouring charges' structures, and then in HSE06 (450 eV) from the best of those, at the k-point (¼, ¼, ¼), with Γ too for the band edges. Spin–orbit coupling and zero-point motion are left out. Charged cells have Kumagai and Oba's correction, and vertical levels that of Gake et al., both in our own code, with the film's dielectric constants from perturbation theory in r²SCAN, at Γ in one to three of its cells.", "known_error": "In our tests, mostly on vacancies, H and main-group guests in oxides and nitrides, a site's thermodynamic level in HSE06 moved by 0.05 eV in VASP at the same structures (root mean square), by 0.2 in a cell four times as large, and by 0.2 with 60% more starts, which moved a mean of six sites by 0.1. Most hardly moved, and a few by 1 eV or more. Those starts moved HSE06's vertical levels by 0.4 eV, and formation energies in both HSE06 and r²SCAN by 0.2, apart from two sites in Si₃N₄. Where we compared them, HSE06's gaps of such cells lay from about 1.5 eV under measured ones (SiO₂ and AlN) to about 1 over (Nb₂O₅), so whether a level near an edge is in a real film's gap isn't settled.", "check_against_measurements": "We found no measured level of an identified defect in an amorphous nitride. In HSE06, eleven vertical levels in amorphous oxides were 0.9 eV from measured absorption, photoemission and detrapping energies (root mean square), which misses our bar of 0.6, though an absorption also has the attraction that these leave out. The error in a change was 1.2 eV, against 2.1 for predicting none. HSE06's thermodynamic levels in two silicate glasses failed against redox potentials in melts: under 80% of pairs were in order, and changes were worse than predicting none. A melt compensates each charge and these cells don't, and the errors follow the defect's charge, by about 1 eV for each unit.", "warnings": ["Some of these results are doubtful; see the notes after them."], "definitions": "A level is the Fermi level at which two relaxed charges are equal in energy, whatever barrier lies between them. A vertical level keeps the atoms of its first charge, and has no attraction between electron and hole. Each method's edges are its own highest filled and lowest empty levels of the same cell with nothing added. They can be tail states, and they and the film's own traps can lie on the miscoordinated atoms that a fast quench leaves. U is the level at which a charge gains an electron less that at which it loses one. It is given only at sites where every carrier is on or beside the defect, and the spin on the Zr changes in both steps with no bond between anions made or broken, so its mean needn't be the difference of the mean levels. A carrier counts as spread if under about half of it lies in a sphere of 15 atoms' volume. So small a cell can't hold a shallow, hydrogen-like state. A state with no unpaired electron is spin-restricted. Each method has its own state of each charge, which is the lowest that it found, except that one with a spread carrier has to be 0.7 eV lower to count, and one with a carrier trapped elsewhere 0.5 eV. Charges that weren't tried can be lower, as the film itself can trap further carriers. A bond is any contact within 0.45 Å of the covalent radii's sum that no third atom bridges at over 80°. Formation energies have the Fermi level at the method's own valence edge, and exchange atoms with ω-Zr and Si. They leave out what the glass itself gained, where undoing the defect shows a gain. If the Zr held all the change, its formal valence would be the charge plus 4. An atom's spin or share is that in its Voronoi cell.", "charges_tried": ["+1", "0", "−1"], "site": "6 of 6", "place_angstrom": [4.17, 3.78, 0.84], "bonds_of_the_Si_that_was_there_in_r2scan": "O at 1.61, O at 1.61, O at 1.62, N at 1.70 Å", "the_host_cells_atoms_by_number_of_bonds_in_r2scan": {"N": {"2": 1, "3": 19}, "O": {"2": 50}, "Si": {"3": 1, "4": 39}}, "structure_before_relaxing_made_from_the_r2scan_host": {"lattice_angstrom": [[11.639, 0.125, -0.219], [0.125, 11.409, -0.137], [-0.219, -0.137, 11.221]], "positions_angstrom": {"N1": [8.12, 10.41, 4.03], "N2": [9.36, 0.56, 6.52], "N3": [5.11, 6.68, 9.82], "N4": [4.92, 9.62, 1.82], "N5": [10.39, 4.58, 4.05], "N6": [7.69, 3.04, 0.42], "N7": [8.94, 5.2, 1.93], "N8": [-0.1, 7.8, 9.24], "N9": [3.77, 2.01, 8.81], "N10": [6.03, 2.82, 7.15], "N11": [2.62, 10.43, 1.35], "N12": [6.72, 1.04, 2.52], "N13": [0.15, 7.5, 0.45], "N14": [10.82, 1.34, 8.37], "N15": [5.14, 2.8, 1.83], "N16": [5.77, 8.65, 4.25], "N17": [9.09, 8.79, 10.3], "N18": [6.52, 9.17, 8.76], "N19": [7.24, 10.09, 6.27], "N20": [10.32, 3.21, 6.05], "O21": [1.63, 0.79, 9.92], "O22": [9.0, 10.52, 8.47], "O23": [10.14, 2.74, 1.54], "O24": [1.78, 6.83, 2.58], "O25": [3.99, 0.15, 11.02], "O26": [11.39, 1.98, 3.76], "O27": [6.8, 8.66, 0.02], "O28": [10.94, 6.97, 2.81], "O29": [6.47, 1.94, 9.36], "O30": [1.51, 8.33, 7.02], "O31": [6.81, 4.61, 9.1], "O32": [7.72, 3.83, 5.15], "O33": [6.71, 7.11, 2.31], "O34": [9.65, 4.24, 10.77], "O35": [1.25, 3.5, 5.06], "O36": [3.26, 4.7, 9.05], "O37": [4.26, 7.05, 2.67], "O38": [3.21, 3.71, 6.64], "O39": [8.88, 7.87, 1.41], "O40": [0.13, 2.66, 10.81], "O41": [3.54, 6.96, 7.78], "O42": [3.2, 2.75, 0.05], "O43": [8.24, 10.43, 1.23], "O44": [1.72, 5.82, 6.23], "O45": [9.09, 5.71, 6.29], "O46": [4.17, 9.08, 10.32], "O47": [1.31, 2.94, 8.44], "O48": [11.62, 4.85, 1.42], "O49": [5.34, 0.11, 7.84], "O50": [7.44, 6.06, 0.03], "O51": [4.67, 9.39, 6.62], "O52": [8.29, 7.85, 5.11], "O53": [3.16, 5.06, 4.18], "O54": [0.12, 10.09, -0.1], "O55": [5.31, 2.63, 4.48], "O56": [4.01, 0.62, 3.23], "O57": [0.45, 9.22, 2.4], "O58": [0.14, 0.42, 1.9], "O59": [3.25, 4.86, 1.61], "O60": [8.62, 7.87, 7.78], "O61": [3.39, 7.6, 5.29], "O62": [9.38, 0.69, 2.84], "O63": [10.71, 7.83, 6.32], "O64": [7.2, 1.27, 5.3], "O65": [5.22, 4.52, -0.13], "O66": [11.38, 10.12, 7.49], "O67": [0.38, 5.12, 10.25], "O68": [3.37, 9.87, 4.19], "O69": [2.34, 6.84, 10.17], "O70": [8.63, 2.96, 8.0], "Si71": [11.46, 4.39, -0.17], "Si72": [0.51, 1.89, 9.44], "Si73": [3.1, 5.95, 2.8], "Si74": [10.68, 1.49, 2.4], "Si75": [2.38, 4.53, 5.5], "Si76": [6.56, 2.73, 5.54], "Si77": [10.83, 8.68, 10.42], "Si78": [4.06, 10.2, 0.36], "Si79": [3.13, 1.33, 10.28], "Si80": [7.97, 6.51, 1.48], "Si81": [9.78, 2.12, 7.2], "Si82": [5.96, 10.03, 7.37], "Si83": [7.32, 9.12, 4.83], "Si84": [7.12, 3.17, 8.47], "Si85": [9.25, 4.4, 5.37], "Si86": [10.52, 5.41, 2.57], "Si87": [3.54, 6.28, 9.24], "Si88": [11.34, 3.29, 4.67], "Si89": [5.46, 8.11, 2.62], "Si90": [0.43, 7.6, 2.13], "Si91": [8.14, 11.36, 5.52], "Si92": [6.05, 5.34, 10.33], "Si93": [9.06, 3.79, 0.85], "Si94": [4.32, 8.9, 5.12], "Si95": [8.29, 9.09, 8.79], "Si96": [2.52, 7.18, 6.57], "Si97": [2.87, 3.36, 8.21], "Si98": [8.32, 9.03, 0.45], "Si99": [0.73, 6.69, 10.3], "Si100": [0.03, 8.41, 7.64], "Si101": [8.13, 11.3, 2.59], "Si102": [9.18, 7.32, 6.36], "Si103": [0.88, 10.41, 1.33], "Si104": [5.59, 8.34, 9.97], "Si105": [10.26, 11.23, 7.73], "Si106": [6.69, 2.3, 1.39], "Si107": [5.2, 1.7, 3.16], "Si108": [5.31, 1.65, 8.22], "Si109": [3.7, 10.49, 2.74], "Zr110": [4.17, 3.78, 0.84]}}, "gap_in_hse06_ev": 5.7, "gap_in_r2scan_ev": 4.69, "levels": [{"charges": "+1/0", "above_valence_edge_in_hse06_ev": 0.49, "below_conduction_edge_in_hse06_ev": 5.21, "above_valence_edge_in_r2scan_ev": -0.06, "notes_on_hse06": ["Here a carrier lies mainly on the film's atoms beyond the defect's first neighbours at charge +1, in a trap that the film has anyway or that the defect made."]}, {"charges": "0/−1", "above_valence_edge_in_hse06_ev": 4.69, "below_conduction_edge_in_hse06_ev": 1.01, "above_valence_edge_in_r2scan_ev": 3.91, "notes_on_hse06": ["Here a carrier lies mainly on the film's atoms beyond the defect's first neighbours at charge −1, in a trap that the film has anyway or that the defect made."]}], "states_in_hse06": [{"charge": "+1", "unpaired_electrons": 1, "carriers": "some trapped elsewhere in the film", "lowest_of_the_charges_tried_at_fermi_levels": "below 0.49 eV", "formation_energy_in_r2scan_ev": -0.31, "correction_included_in_hse06_ev": 0.51, "bonds_of_the_added_Zr": "O at 1.91, O at 1.91, O at 1.99, N at 2.08, O at 2.50 Å", "atoms_with_most_spin": [{"atom": "N6", "spin": 0.78, "from_the_added_atom_angstrom": 3.9, "bonds": "Si at 1.64, Si at 1.69 Å"}], "unpaired_electrons_tried_in_either_method": [1], "starts": {"HSE06": 3, "r²SCAN": 9}, "largest_force_ev_per_angstrom": 0.014, "relaxed_positions_of_atoms_that_moved_over_0.15_angstrom": {"O21": [1.53, 0.65, 9.75], "O23": [9.98, 2.69, 1.49], "O24": [1.69, 7.03, 2.89], "O25": [3.91, 0.01, 10.93], "O26": [11.49, 2.12, 3.62], "O27": [6.82, 8.81, 0.03], "O29": [6.44, 2.12, 9.35], "O30": [1.59, 8.37, 7.15], "O31": [6.99, 4.75, 8.89], "O33": [6.57, 7.03, 2.1], "O35": [1.22, 3.51, 5.22], "O36": [3.4, 4.58, 9.39], "O37": [4.2, 7.09, 2.81], "O38": [3.18, 3.89, 6.83], "O39": [8.81, 7.99, 1.52], "O41": [3.51, 6.74, 7.82], "O42": [2.97, 2.49, -0.02], "O43": [8.37, 10.55, 1.19], "O50": [7.73, 6.29, -0.2], "O59": [2.98, 5.1, 1.7], "O62": [9.43, 0.74, 2.98], "O65": [5.82, 4.53, -0.11], "Si73": [2.98, 6.08, 2.98], "Si79": [3.02, 1.14, 10.17], "Si92": [6.34, 5.47, 10.18], "Zr110": [4.01, 4.0, 0.53]}}, {"charge": "0", "unpaired_electrons": 0, "lowest_of_the_charges_tried_at_fermi_levels": "above 0.49 eV and below 4.69 eV", "formation_energy_in_r2scan_ev": -0.37, "bonds_of_the_added_Zr": "O at 1.92, O at 1.92, O at 1.93, N at 2.04, O at 2.70 Å", "unpaired_electrons_tried_in_either_method": [0], "starts": {"HSE06": 1, "r²SCAN": 8}, "largest_force_ev_per_angstrom": 0.027, "relaxed_positions_of_atoms_that_moved_over_0.15_angstrom": {"O21": [1.52, 0.64, 9.73], "O24": [1.69, 7.08, 2.93], "O25": [3.9, -0.01, 10.91], "O31": [6.95, 4.69, 8.94], "O33": [6.59, 7.01, 2.12], "O36": [3.35, 4.59, 9.32], "O38": [3.16, 3.86, 6.79], "O41": [3.48, 6.76, 7.81], "O42": [2.96, 2.46, -0.03], "O50": [7.69, 6.26, -0.19], "O57": [0.31, 9.29, 2.43], "O59": [2.89, 5.11, 1.72], "O65": [5.59, 4.68, -0.12], "Si73": [2.96, 6.09, 2.99], "Si79": [3.01, 1.13, 10.16], "Si92": [6.28, 5.47, 10.19], "Zr110": [3.99, 3.94, 0.65]}}, {"charge": "−1", "unpaired_electrons": 1, "carriers": "some trapped elsewhere in the film", "lowest_of_the_charges_tried_at_fermi_levels": "above 4.69 eV", "formation_energy_in_r2scan_ev": 3.54, "correction_included_in_hse06_ev": 0.21, "bonds_of_the_added_Zr": "O at 1.93, O at 1.94, O at 1.95, N at 1.96 Å", "atoms_with_most_spin": [{"atom": "Si106", "spin": 0.61, "from_the_added_atom_angstrom": 3.2, "bonds": "N at 1.61, N at 1.79, N at 1.80 Å"}], "other_minima": [{"uncorrected_energy_over_this_in_hse06_ev": 0.86, "unpaired_electrons": 1, "carriers": "on or beside the defect"}], "unpaired_electrons_tried_in_either_method": [1], "starts": {"HSE06": 3, "r²SCAN": 8}, "largest_force_ev_per_angstrom": 0.053, "relaxed_positions_of_atoms_that_moved_over_0.15_angstrom": {"N6": [7.64, 2.94, 0.56], "N15": [5.07, 2.55, 1.73], "O21": [1.5, 0.65, 9.67], "O24": [1.7, 7.07, 2.91], "O25": [3.82, -0.02, 10.87], "O29": [6.43, 2.09, 9.3], "O31": [6.95, 4.73, 8.9], "O33": [6.59, 7.03, 2.12], "O36": [3.34, 4.62, 9.2], "O38": [3.18, 3.83, 6.74], "O42": [2.91, 2.52, -0.16], "O43": [8.44, 10.46, 1.21], "O50": [7.66, 6.23, -0.17], "O57": [0.32, 9.29, 2.43], "O59": [2.92, 5.09, 1.72], "O65": [5.53, 4.64, -0.2], "O69": [2.39, 6.74, 10.27], "Si73": [2.97, 6.09, 2.96], "Si79": [2.99, 1.15, 10.11], "Si92": [6.26, 5.45, 10.18], "Si106": [6.54, 1.84, 0.99], "Zr110": [4.03, 3.85, 0.71]}}], "notes_on_the_results": {"warnings": ["HSE06 often shares a hole between two O in silica, as at five of our six sites of Al there, where spin resonance finds it on one."]}}